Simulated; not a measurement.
{"formula": "BaGe", "space_group": "Cmcm", "property": "plasma frequency and Fermi velocity", "method": {"name": "r²SCAN", "program": "The DFT code and BoltzTraP2 26.3.1", "known_error": "In our tests on 28 metals, its plasma frequencies missed the measured ones by 13% in the median and were mostly too high, most of all in the magnets Fe and FeSn, at 1.7 and 2.6 times the measured."}, "notes": ["BoltzTraP2 interpolated the bands from 1744 irreducible k-points. The sums over the Fermi surface are at 300 K, without spin–orbit coupling. The plasma frequency is Drude's, unscreened. All electrons are taken to have one mean free path λ, which isn't calculated. Correlations that make electrons heavier are left out."], "values": {"plasma_frequency_eV": 1.83, "rms_fermi_velocity_1e5_m_per_s": 4.26, "resistivity_times_mean_free_path_1e-16_ohm_m2": 73.6, "lowest_plasma_frequency_eV": 0.81, "highest_plasma_frequency_eV": 2.53, "resistivity_times_mean_free_path_along_best_axis_1e-16_ohm_m2": 43.3, "resistivity_times_mean_free_path_along_worst_axis_1e-16_ohm_m2": 239}, "structure": {"cell": {"a": 5.08, "b": 12.063, "c": 4.322}, "sites": [["Ba", "4c", 0, 0.1365, 0.25], ["Ge", "4c", 0, 0.4361, 0.25]], "relaxed_in": "r²SCAN", "starting_structure": "a measured one from the Crystallography Open Database"}, "ground_state": {"method": "r²SCAN", "program": "dft", "energy_above_hull_meV_per_atom": 0, "magnetic_order": "none"}, "notes_on_the_results": {"notes": ["The plasma frequency is 2.53 eV along c, 1.73 along a and 0.81 along b, with a root mean square of 1.83.", "The resistivity times λ is 43.3 × 10⁻¹⁶ Ω m² along c, 74.3 along a and 239 along b, with a harmonic mean of 73.6."]}, "run_times": {"this_property": ["r²SCAN single point with band energies, 5 runs (4 atoms, 336 k-points): from 5 s (bands at 106 k-points) to 9 s (bands at 320 k-points) on 4 vCPUs (AMD EPYC), summing to 38 s.", "r²SCAN single point with band energies, 2 runs (4 atoms, 336 k-points): 6 s (bands at 678 k-points) and 16 s (bands at 1,744 k-points) on 16 vCPUs (AMD EPYC).", "BoltzTraP2, band interpolation and Boltzmann transport, 4 runs (4 atoms, 3 bands): from 3 s (106 irreducible k-points) to 24 s (1,744 irreducible k-points) on 4 vCPUs (Intel Xeon), summing to 34 s.", "Together these used 11 vCPU-minutes."]}}